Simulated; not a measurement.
{"formula": "Sc5Ge3", "space_group": "P6_3/mcm", "property": "core-level shift in X-ray photoemission", "of": {"line": "Ge 3d", "reference": "germanium, in space group 227"}, "method": {"name": "r²SCAN without spin–orbit coupling, with a core electron lifted to the Fermi level on one atom in a supercell of 96 atoms, and the valence electrons relaxed (ΔSCF). Our own script subtracts the reference crystal's result", "program": "VASP 6.6.1, with our DFT code and pydefect 0.10.1 for a charged supercell's images", "known_error": "In our tests on 43 lines of metals it missed the measured shifts by 0.3 eV on average, and Pd's and Pt's in intermetallics were about 0.6 too high."}, "notes": ["The reference is counted from its valence band's top, so the shift is higher than it would be from its Fermi level, by up to its gap. The reference's hole is corrected for its periodic images, and that is subtracted with it.", "A positive shift is a higher binding energy than the reference's. The initial-state part is from the level's depth in the ground state, and the screening part is positive where the hole is screened less well than in the reference. Satellites, vibrations and surfaces are left out.", "The level's depth is from the crystal's own cell, and the screening part from two runs of the supercell with the same settings, with the hole and without. There the hole's atom is a species of its own, and the others may have softer PAW files.", "The reference was calculated at its measured structure."], "values": {"binding_energy_from_the_fermi_level_eV": 28.2, "binding_energy_shift_eV": -1.16, "initial_state_part_eV": -0.99, "screening_part_eV": -0.17, "counted_from": "the Fermi level", "reference_counted_from": "the valence band's top"}, "structure": {"cell": {"a": 7.936, "c": 5.902}, "sites": [["Sc", "4d", "1/3", "2/3", 0], ["Sc", "6g", 0.2412, 0, 0.25], ["Ge", "6g", 0.607, 0, 0.25]], "relaxed_in": "r²SCAN", "starting_structure": "a calculated one from the Materials Project"}, "ground_state": {"method": "r²SCAN", "program": "our DFT code", "energy_above_hull_meV_per_atom": 0, "magnetic_order": "none"}, "run_times": {"this_property": ["Our DFT code, r²SCAN DFPT permittivity and Born charges with their ground state (2 atoms, 9×9×9 k-mesh, 9×9×9 k-mesh for the density and further k-points of its own for the field's response): 6 s on 4 vCPUs (AMD EPYC).", "pydefect, image-charge correction: 3 s on 4 vCPUs (AMD EPYC).", "Its runs, timed or not, include those on its reference."]}}